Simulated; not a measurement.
{"material": "amorphous Hf₀.₈Al₀.₂O₁.₃₈N₀.₃₅ on 4H-SiC", "family": "amorphous insulators on GaN and silicon carbide", "design": {"channel": "4H-SiC", "host": "Hf", "guest": "Al", "share": 0.2, "nitrogen": 0.2}, "what": "one cell of amorphous Hf₀.₈Al₀.₂O₁.₃₈N₀.₃₅", "formula": "Al8Hf32N14O55", "method": "Quenched from the melt with the learned potential PET-MAD, which also gave the vibrations, and relaxed with its cell in r²SCAN (our DFT code). The gap with vibrations is from one snapshot, so its difference from the gap at rest is noisy. A gap is at Γ. It passes over one filled level for every 20 anions, and up to as many empty ones that are spread over fewer than ten atoms. The optical permittivity is from r²SCAN in VASP.", "check_against_measurements": {"summary": "Barriers for holes were compared with 18 photoemission values from three groups, mostly of simple oxides on GaN. A change of insulator within one group's values was 0.63 eV off, against 1.03 eV for predicting no change, but among the metal oxides alone it was hardly better than predicting no change. Barriers for electrons failed the same check (1.6 eV off, no better than no change), and oxynitrides, the interface's own dipole and the other properties are unchecked.", "properties": {"barrier for holes": {"bar": "missed, with an error in a change of 0.63 eV, where 0.5 was allowed and predicting no change gives 1.03", "least_change_taken_as_resolved": "0.65 eV"}}, "failed": {"barrier for electrons": "an error in a change of 1.63 eV, against a bar of 0.50 and 1.60 for predicting no change"}}, "known_limit": "Against 12 measured cases on GaN and SiC, ten of this method's conduction edges were within about 0.8 eV, as often high as low. MgO's was about 3 eV too low, and that of an oxide of Al and Ti 1.5 eV too high. So a change in the barrier for electrons between insulators was no better than predicting none.", "caveats": ["By our own rule, a cell is partly crystallised if its cations' strongest Bragg peak is over half a perfect crystal's. Glassy ones have 0.15 to 0.4 of it, and some lie between.", "The hybrid's gaps of these glasses can miss those of real films by about 2 eV either way. Silica's is 9.9 eV against a measured 8.9 (Afanas'ev and Stesmans, 2000), and MgO's barriers on GaN are 2.3 eV for holes and 0.1 for electrons, against a measured 1.2 and 2.8 (Supardan and colleagues, 2019)."], "quench_ps": 13.8, "partly_crystallised": false, "density_g_cm3": 8.352, "optical_permittivity_zz": 4.446, "gap_ev": {"r2scan": 3.911, "hse06": 4.807, "dielectric_dependent_pbe0": 5.346, "dielectric_dependent_pbe0_with_vibrations": 5.057}, "cations": {"Al": {"anions_around": 4.5, "median_bond_angstrom": 1.818}, "Hf": {"anions_around": 6.156, "median_bond_angstrom": 2.122}}, "largest_force_left_ev_angstrom": 0.026, "structure_from_learned_potential": {"lattice_angstrom": [[11.201, 0.0, 0.0], [0.0, 11.201, 0.0], [0.0, 0.0, 11.201]], "sites_fractional": [["Hf", 0.5857, 0.9977, 0.2007], ["Al", 0.3099, 0.0542, 0.0917], ["Hf", 0.9475, 0.6333, 0.8677], ["O", 0.2947, 0.5822, 0.535], ["Hf", 0.4901, 0.7602, 0.8266], ["O", 0.1379, 0.1628, 0.5681], ["Hf", 0.7849, 0.1459, 0.6477], ["O", 0.1473, 0.8391, 0.5728], ["O", 0.3031, 0.113, 0.9505], ["N", 0.7764, 0.5853, 0.8923], ["O", 0.3875, 0.6403, 0.7361], ["Hf", 0.5901, 0.2895, 0.921], ["O", 0.688, 0.904, 0.3253], ["N", 0.2426, 0.6701, 0.0881], ["O", 0.4137, 0.9635, 0.6435], ["O", 0.6069, 0.4097, 0.7998], ["Hf", 0.0566, 0.3739, 0.9484], ["O", 0.2772, 0.1398, 0.723], ["Al", 0.5287, 0.3232, 0.5356], ["Hf", 0.6916, 0.0083, 0.9111], ["Al", 0.0837, 0.7995, 0.7042], ["Hf", 0.31, 0.2776, 0.8599], ["N", 0.1934, 0.9311, 0.1019], ["O", 0.4767, 0.1857, 0.8232], ["O", 0.2444, 0.3302, 0.445], ["N", 0.9784, 0.5166, 0.0436], ["O", 0.7356, 0.7013, 0.4545], ["Hf", 0.8562, 0.5629, 0.4238], ["Hf", 0.0937, 0.1015, 0.7361], ["O", 0.4191, 0.2034, 0.5293], ["N", 0.9818, 0.407, 0.4317], ["Hf", 0.7678, 0.8162, 0.6156], ["N", 0.0943, 0.9308, 0.8133], ["O", 0.7544, 0.9189, 0.7661], ["Hf", 0.0518, 0.6525, 0.1553], ["O", 0.6039, 0.5408, 0.1403], ["Hf", 0.8449, 0.997, 0.3631], ["O", 0.7088, 0.1284, 0.2629], ["Hf", 0.0108, 0.2309, 0.4632], ["O", 0.6859, 0.9982, 0.5646], ["Hf", 0.2414, 0.5338, 0.7327], ["Hf", 0.3881, 0.0211, 0.8076], ["O", 0.379, 0.4139, 0.2332], ["O", 0.1626, 0.3643, 0.1054], ["O", 0.7298, 0.348, 0.0277], ["N", 0.616, 0.7029, 0.6882], ["Hf", 0.0987, 0.0645, 0.2161], ["Hf", 0.3233, 0.807, 0.1845], ["O", 0.9787, 0.7978, 0.241], ["O", 0.9309, 0.2696, 0.6461], ["O", 0.72, 0.1675, 0.8189], ["O", 0.5157, 0.6215, 0.3832], ["Hf", 0.0071, 0.3886, 0.2202], ["O", 0.8925, 0.8736, 0.485], ["O", 0.6348, 0.1343, 0.0425], ["O", 0.978, 0.4588, 0.8074], ["O", 0.9662, 0.2545, 0.058], ["O", 0.4263, 0.354, 0.9886], ["O", 0.5414, 0.9351, 0.8549], ["N", 0.9194, 0.7665, 0.7249], ["O", 0.139, 0.6796, 0.7958], ["O", 0.714, 0.4598, 0.3768], ["Hf", 0.1694, 0.825, 0.9505], ["O", 0.5135, 0.8185, 0.4804], ["O", 0.5175, 0.6995, 0.9811], ["Hf", 0.7255, 0.2747, 0.3807], ["Hf", 0.3656, 0.2459, 0.3318], ["Hf", 0.073, 0.822, 0.4187], ["N", 0.2282, 0.4506, 0.8994], ["O", 0.9029, 0.5486, 0.2478], ["O", 0.0489, 0.0023, 0.3719], ["O", 0.5242, 0.7829, 0.2216], ["O", 0.116, 0.2329, 0.8509], ["O", 0.8703, 0.9763, 0.9502], ["Al", 0.6098, 0.7615, 0.3651], ["Hf", 0.5445, 0.4764, 0.2919], ["Hf", 0.7883, 0.5304, 0.0715], ["Hf", 0.6966, 0.5426, 0.7358], ["O", 0.3124, 0.3617, 0.6937], ["N", 0.9998, 0.7591, 0.9987], ["O", 0.5319, 0.4742, 0.5784], ["O", 0.4777, 0.0572, 0.343], ["N", 0.2667, 0.1428, 0.2195], ["N", 0.8494, 0.1502, 0.4574], ["O", 0.137, 0.521, 0.2647], ["O", 0.9273, 0.0434, 0.6976], ["O", 0.2287, 0.7964, 0.3274], ["Hf", 0.8683, 0.8524, 0.097], ["Al", 0.6076, 0.7065, 0.1064], ["Al", 0.916, 0.9202, 0.8067], ["Hf", 0.1535, 0.5062, 0.4468], ["N", 0.7681, 0.705, 0.1189], ["O", 0.0477, 0.2243, 0.2873], ["O", 0.1056, 0.4769, 0.6228], ["O", 0.0263, 0.6467, 0.4475], ["N", 0.5428, 0.3057, 0.3639], ["O", 0.6856, 0.9146, 0.0716], ["Hf", 0.4686, 0.637, 0.5622], ["Al", 0.2774, 0.2436, 0.5905], ["O", 0.4301, 0.9593, 0.1167], ["O", 0.6704, 0.2638, 0.5656], ["Al", 0.9588, 0.424, 0.6532], ["Hf", 0.8039, 0.2006, 0.1101], ["Hf", 0.5146, 0.9936, 0.5078], ["Hf", 0.295, 0.4751, 0.0756], ["O", 0.8326, 0.5138, 0.6135], ["O", 0.3318, 0.8525, 0.8661], ["O", 0.9041, 0.029, 0.185], ["O", 0.8307, 0.3207, 0.2358]]}, "structure_after_r2scan": {"lattice_angstrom": [[11.27, -0.234, 0.08], [-0.234, 10.998, 0.11], [0.08, 0.11, 11.241]], "sites_fractional": [["Hf", 0.5854, 0.9885, 0.195], ["Al", 0.313, 0.0662, 0.087], ["Hf", 0.9573, 0.6287, 0.9064], ["O", 0.2955, 0.5909, 0.5371], ["Hf", 0.4837, 0.7539, 0.8294], ["O", 0.1342, 0.1725, 0.576], ["Hf", 0.7848, 0.135, 0.6428], ["O", 0.1425, 0.8445, 0.5818], ["O", 0.2911, 0.1126, 0.9406], ["N", 0.7807, 0.6072, 0.9373], ["O", 0.3848, 0.6417, 0.7326], ["Hf", 0.6018, 0.3072, 0.9437], ["O", 0.7056, 0.8816, 0.2929], ["N", 0.2453, 0.6871, 0.0814], ["O", 0.4377, 0.9688, 0.6473], ["O", 0.6202, 0.4262, 0.8163], ["Hf", 0.0574, 0.3672, 0.9575], ["O", 0.2917, 0.143, 0.7173], ["Al", 0.5257, 0.3113, 0.5176], ["Hf", 0.6933, 0.0133, 0.8996], ["Al", 0.072, 0.7958, 0.712], ["Hf", 0.3159, 0.286, 0.8578], ["N", 0.1933, 0.942, 0.1055], ["O", 0.4853, 0.1943, 0.8474], ["O", 0.2322, 0.3509, 0.4464], ["N", 0.9854, 0.5137, 0.0573], ["O", 0.7366, 0.6975, 0.4598], ["Hf", 0.8547, 0.5615, 0.429], ["Hf", 0.1111, 0.0974, 0.7442], ["O", 0.3979, 0.212, 0.5063], ["N", 0.9797, 0.4179, 0.4264], ["Hf", 0.7661, 0.8105, 0.6111], ["N", 0.0861, 0.9263, 0.8192], ["O", 0.7575, 0.9479, 0.7402], ["Hf", 0.0579, 0.6768, 0.1839], ["O", 0.6217, 0.4095, 0.1044], ["Hf", 0.8444, 0.9906, 0.3645], ["O", 0.7128, 0.1209, 0.259], ["Hf", 0.008, 0.243, 0.4736], ["O", 0.7019, 0.9789, 0.5288], ["Hf", 0.2332, 0.5398, 0.7322], ["Hf", 0.4012, 0.0292, 0.8083], ["O", 0.3842, 0.437, 0.2226], ["O", 0.166, 0.3781, 0.1099], ["O", 0.7891, 0.3253, 0.9893], ["N", 0.62, 0.701, 0.7022], ["Hf", 0.0955, 0.095, 0.1992], ["Hf", 0.3184, 0.8184, 0.1849], ["O", 0.9505, 0.8052, 0.2541], ["O", 0.9101, 0.2827, 0.6373], ["O", 0.7156, 0.1698, 0.8068], ["O", 0.5161, 0.6039, 0.379], ["Hf", 0.016, 0.4034, 0.2297], ["O", 0.9006, 0.8759, 0.4918], ["O", 0.652, 0.1203, 0.0432], ["O", 0.9648, 0.4569, 0.8239], ["O", 0.9997, 0.2172, 0.0735], ["O", 0.421, 0.3704, 0.9827], ["O", 0.5457, 0.9296, 0.8552], ["N", 0.9061, 0.7661, 0.7342], ["O", 0.1291, 0.6794, 0.8061], ["O", 0.7196, 0.4499, 0.3764], ["Hf", 0.1712, 0.8352, 0.9564], ["O", 0.5284, 0.7996, 0.4743], ["O", 0.5041, 0.6751, 0.9824], ["Hf", 0.7227, 0.2653, 0.3721], ["Hf", 0.3511, 0.2783, 0.3234], ["Hf", 0.0683, 0.8379, 0.4283], ["N", 0.2217, 0.455, 0.8986], ["O", 0.9053, 0.5647, 0.2494], ["O", 0.0438, 0.0085, 0.3536], ["O", 0.5045, 0.7933, 0.2151], ["O", 0.1184, 0.2375, 0.848], ["O", 0.862, 0.969, 0.946], ["Al", 0.6229, 0.7332, 0.3419], ["Hf", 0.5614, 0.4743, 0.2655], ["Hf", 0.785, 0.5085, 0.0985], ["Hf", 0.7194, 0.5641, 0.7688], ["O", 0.303, 0.3708, 0.6934], ["N", 0.9987, 0.7675, 0.0254], ["O", 0.5213, 0.4551, 0.5763], ["O", 0.4872, 0.0228, 0.3359], ["N", 0.2727, 0.1587, 0.2119], ["N", 0.852, 0.1526, 0.4496], ["O", 0.1431, 0.5352, 0.2723], ["O", 0.9418, 0.0609, 0.7005], ["O", 0.1942, 0.7805, 0.3083], ["Hf", 0.861, 0.8579, 0.1052], ["Al", 0.5943, 0.729, 0.0966], ["Al", 0.9133, 0.9269, 0.7996], ["Hf", 0.1504, 0.5232, 0.4527], ["N", 0.679, 0.6335, 0.1947], ["O", 0.0584, 0.2388, 0.2992], ["O", 0.0932, 0.4872, 0.6278], ["O", 0.0211, 0.6578, 0.4481], ["N", 0.5383, 0.3035, 0.3473], ["O", 0.6781, 0.8693, 0.0572], ["Hf", 0.4762, 0.6217, 0.5583], ["Al", 0.2732, 0.2558, 0.5858], ["O", 0.4332, 0.9738, 0.1002], ["O", 0.6518, 0.2277, 0.5486], ["Al", 0.9482, 0.4325, 0.6707], ["Hf", 0.8204, 0.1937, 0.1065], ["Hf", 0.5262, 0.9728, 0.4994], ["Hf", 0.2992, 0.4917, 0.0638], ["O", 0.8309, 0.5254, 0.6252], ["O", 0.3316, 0.8574, 0.8647], ["O", 0.8987, 0.0239, 0.1748], ["O", 0.836, 0.3291, 0.2204]]}, "run_times": ["r²SCAN and HSE06 on the channel's crystal in our DFT code (8 atoms): 8 s on 16 vCPUs (Intel Xeon).", "melt, quench and vibrations of the glass with PET-MAD, 6 runs (109 atoms): 2,021 to 3,197 s each on 4 vCPUs (AMD EPYC).", "r²SCAN relaxation of the glass in our DFT code, 6 runs (109 atoms): 165 to 440 s each on 16 vCPUs (AMD EPYC).", "levels of the glass in our DFT code, once with HSE06 and twice with dielectric-dependent PBE0, 6 runs (109 atoms): 573 to 859 s each on 16 vCPUs (AMD EPYC, Intel Xeon).", "melt and quench of the insulator on the channel with PET-MAD, 10 runs (277 atoms): 1,428 to 2,569 s each on 16 vCPUs (AMD EPYC).", "r²SCAN relaxation of the stack in our DFT code, 10 runs (373 atoms): 226 to 657 s each on 16 vCPUs (AMD EPYC, Intel Xeon)."]}